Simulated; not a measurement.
{"formula": "RbEr2Cu3S5", "space_group": "Cmcm", "property": "surface energy and band edges", "of": {"face": "(0 1 0)", "termination": "RbS2, with 2 Cu at 0.26 Å beneath it as cut"}, "method": {"name": "r²SCAN on a slab, with HSE06 for the band edges that are marked so", "program": "our DFT code", "known_error": "In our tests on ten faces, ionisation energies were on average 0.4 eV off in HSE06 and 0.8 in r²SCAN, and up to 1.1 and 1.7 too low (MgO), and seven faces' affinities 0.3 and 0.4 eV off on average, and up to 0.9 and 1.2; the surface energy is untested."}, "notes": ["The band edges are the crystal's own, and leave out the face's states in the gap.", "The band edges leave out the 4f levels of Er, which may really lie in the gap and set the ionisation energy or the affinity.", "The slab is bare and stoichiometric. A learned potential (PET-OMat) chose its cut and starting positions, from which r²SCAN relaxed it, with its middle held. A reconstruction may have been missed.", "The remaining notes are on the crystal's structure and ground state.", "Er is calculated as trivalent, with its 4f electrons held in the core, so their moment and levels are left out. Its PAW file is pslibrary's, regenerated with an added f projector that was set by agreement with VASP.", "r²SCAN puts Cu's and Ag's filled d levels too high, so such a compound's gap is typically 0.6 to 1.1 eV too narrow, and can close."], "values": {"surface_energy_J_per_m2": 0.5, "ionisation_energy_eV": 4.32, "electron_affinity_eV": 2.59, "ionisation_energy_hse06_eV": 4.9, "electron_affinity_hse06_eV": 2.43, "gap_at_face_eV": 1.5, "filled_surface_states_above_valence_top_eV": 0.23, "tensile_surface_stress_averaged_over_directions_N_per_m": -0.5, "outer_atoms_move_out_from_slab_middle_A": {"Rb": -0.17, "S": -0.06}}, "structure": {"cell": {"a": 3.912, "b": 13.828, "c": 16.381}, "sites": [["Rb", "4c", 0, 0.0653, 0.25], ["Er", "8f", 0, 0.1929, 0.5933], ["Cu", "4c", 0, 0.3465, 0.25], ["Cu", "8f", 0, 0.4176, 0.5371], ["S", "4c", 0, 0.762, 0.25], ["S", "8f", 0, 0.1676, 0.0687], ["S", "8f", 0, 0.4376, 0.1138]], "relaxed_in": "r²SCAN", "starting_structure": "a measured one from the Crystallography Open Database", "slab": {"atoms": 66, "thickness_A": 20.7, "surface_cell": {"a": 3.91, "b": 16.38, "gamma": 90.0}}}, "ground_state": {"method": "r²SCAN", "program": "our DFT code", "energy_above_hull_meV_per_atom": 0, "magnetic_order_without_4f_moments": "none"}, "notes_on_the_results": {"notes": ["The cut breaks 12.5 Rb–S (3.45 Å) and 6.2 Cu–S (2.36 Å) bonds per nm², besides 3.1 Cu–Cu (2.58 Å) contacts, for the two new faces together."]}, "run_times": {"this_property": ["The learned potential PET-OMat, first guess at the structure, which DFT may not use (22 atoms): 8 s on 4 vCPUs (AMD EPYC).", "The learned potential PET-OMat, screening and relaxations of candidate slabs, 4 runs: from 61 s (at most 128 atoms, 1 face) to 4.9 min (at most 128 atoms, 13 faces) on 16 vCPUs, summing to 9.8 min.", "Our DFT code, r²SCAN relaxation in a fixed cell, 8 runs (cell with vacuum): from 18 s (44 atoms, 5 k-points, 5 steps) to 2.4 min (88 atoms, 10 k-points, 6 steps) on 16 vCPUs (Intel Xeon), summing to 8.8 min.", "Our DFT code, r²SCAN single point, 10 runs: from 21 s (44 atoms, 12 k-points, cell with vacuum) to 2.6 min (132 atoms, 6 k-points, cell with vacuum) on 16 vCPUs (Intel Xeon), summing to 9.7 min.", "Our DFT code, r²SCAN single point, 7 runs: from 31 s (22 atoms, 48 k-points) to 68 s (22 atoms, 18 k-points, cell with vacuum) on 4 vCPUs (Intel Xeon), summing to 5.0 min.", "Our DFT code, r²SCAN single point with band energies, 4 runs (cell with vacuum): from 2.2 min (44 atoms, 18 k-points, bands at 32 k-points) to 6.2 min (132 atoms, 6 k-points, bands at 12 k-points) on 16 vCPUs (Intel Xeon), summing to 16 min.", "Our DFT code, r²SCAN single point with band energies, 2 runs (22 atoms, bands at 1 k-point): 24 s (20 k-points) and 29 s (24 k-points) on 4 vCPUs (Intel Xeon).", "Our DFT code, HSE06 single point with band energies (22 atoms, 24 k-points, bands at 2 k-points): 4.1 min on 16 vCPUs (Intel Xeon).", "Our DFT code, HSE06 single point (88 atoms, 2 k-points, cell with vacuum): 37 min on 32 vCPUs (Intel Xeon).", "Our DFT code, HSE06 single point, 3 runs (cell with vacuum): from 3.5 min (22 atoms, 8 k-points) to 26 min (44 atoms, 4 k-points) on 16 vCPUs (Intel Xeon), summing to 55 min.", "Together these used 48 vCPU-hours.", "These runs were for 4 cuts of its faces together."]}}